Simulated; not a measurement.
{"formula": "Sc3Ni4Sn2", "space_group": "P-3m1", "property": "Bader charges", "method": {"name": "r²SCAN, with Bader's analysis of the density", "program": "our DFT code", "known_error": "In our tests on over 100 crystals, our DFT code's and VASP's mean charges of an element differed by 0.01 e in the median, and by about 0.3 e at most, in perchlorates, where our DFT code's match a calculation with all the electrons."}, "notes": ["Sites are numbered by element in the order of the structure's list, and are given only where an element's atoms differ by 0.05 e or more.", "A Bader charge is not an oxidation state: in a salt it's usually smaller, and in an alloy it also counts how the atoms share the space.", "Our own script averages the atoms' charges, and gives any maximum of the density on a bond between two like atoms of a non-metal or metalloid to those atoms.", "Electrons between the atoms, as in an electride, count as an atom's unless the density has a maximum there.", "The values leave out spin–orbit coupling."], "structure": {"cell": {"a": 4.411, "c": 8.402}, "sites": [["Sc", "1a", 0, 0, 0], ["Sc", "2d", "1/3", "2/3", 0.4115], ["Ni", "2c", 0, 0, 0.3458], ["Ni", "2d", "1/3", "2/3", 0.0933], ["Sn", "2d", "1/3", "2/3", 0.7836]], "relaxed_in": "r²SCAN", "starting_structure": "a calculated one from the Alexandria database"}, "values": {"mean_charges_e": {"Sc": 1.43, "Ni": -0.83, "Sn": -0.49}, "charges_of_unlike_sites_e": {"Sc1": 1.52, "Sc2": 1.39, "Ni1": -0.97, "Ni2": -0.68}, "mean_basin_volumes_Å3": {"Sc": 10.9, "Ni": 16.3, "Sn": 21.9}}, "ground_state": {"method": "r²SCAN", "program": "our DFT code", "energy_above_hull_meV_per_atom": 84, "magnetic_order": "none"}, "run_times": {"this_property": ["Our DFT code, r²SCAN single point with Bader charges (9 atoms, 726 k-points): 27 s on 4 vCPUs (AMD EPYC)."]}}